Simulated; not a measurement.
{"formula": "Zr5CoPb3", "space_group": "P6_3/mcm", "property": "vacancy", "of": {"defect": "Co vacancy", "charge": 0}, "method": {"name": "r²SCAN supercell, relaxed in a fixed cell", "program": "dft", "known_error": "In 25 pure metals the vacancy's energy was 0.3 eV from the measured one on average and up to 1.1 eV off; no alloy or metallic compound was checked, and of magnetic compounds only two oxides, whose O vacancies were 0.3 and 0.9 eV too high."}, "notes": ["It is in a ferromagnetic supercell of 54 atoms that repeats every 10.6 Å.", "In the compound the chemical potential of Co is at most its element's, and wherever it is lower, the vacancy costs less by as much.", "The values leave out spin–orbit coupling.", "The remaining notes are on the crystal's structure and ground state.", "r²SCAN can give a metal moments that are too large, or that the real one lacks, and can choose the wrong order."], "values": {"formation_energy_with_its_atom_put_in_its_element_eV": 0.25, "the_same_with_no_atom_moved_eV": 0.65, "element_as": "ferromagnetic fcc Co (space group Fm-3m, lower in r²SCAN than its usual form)", "change_of_net_moment_muB": -0.2}, "structure": {"cell": {"a": 8.772, "c": 5.904}, "sites": [["Zr", "4d", "1/3", "2/3", 0], ["Zr", "6g", 0.2448, 0, 0.25], ["Co", "2b", 0, 0, 0], ["Pb", "6g", 0.6054, 0, 0.25]], "relaxed_in": "r²SCAN", "starting_structure": "a calculated one from the Open Quantum Materials Database"}, "ground_state": {"method": "r²SCAN", "program": "dft", "energy_above_hull_meV_per_atom": 0, "magnetic_order": "ferromagnetic"}, "notes_on_the_results": {"notes": ["Relaxing moves the nearest atoms: 6 Zr by 0.09 Å inwards; 2 Co by 0.31 Å outwards.", "A learned potential (PET-OMat) gave DFT its first guess. It also pushed the atoms around this vacancy to look for other minima, and the lowest that it reached in that way led DFT to a higher form. From the undistorted crystal, DFT reached the same energy. Also relaxed: the same site from a pushed guess, 0.40 eV higher (its largest move is Co's 1.54 Å and its shortest new contact is Co–Zr at 3.42 Å). That comparison is only on the relaxation's coarser k-points."]}, "run_times": {"this_property": ["The learned potential PET-OMat, relaxations of a supercell with a vacancy (53 atoms, 1 defect position): 24 s on 16 vCPUs (Intel Xeon).", "r²SCAN relaxation in a fixed cell, 4 runs (3×3×3 k-mesh, spin-polarised): from 43 s (54 atoms, 6 steps) to 82 s (53 atoms, 6 steps) on 16 vCPUs (AMD EPYC), summing to 3.7 min.", "r²SCAN single point, 3 runs (spin-polarised): from 23 s (53 atoms, 3×3×3 k-mesh) to 1.9 min (53 atoms, 128 k-points) on 16 vCPUs (AMD EPYC), summing to 2.7 min.", "r²SCAN single point (18 atoms, 81 k-points, spin-polarised): 20 s on 4 vCPUs (AMD EPYC).", "Together these used 1.8 vCPU-hours.", "Its runs, timed or not, include those on the perfect crystal, but not any shared ones behind its element's energy."]}}